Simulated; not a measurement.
{"material": "amorphous SiO₂/largely crystalline HfO₂ with an oxide layer of 75% Nb and 25% Th", "family": "dipole layers between amorphous silica and largely crystalline hafnia", "design": {"dopant": "Nb", "codopant": "Th", "share": 25}, "added_cations_1e14_per_cm2": {"Nb": 5.44, "Th": 1.81}, "method": "Learned potentials made this structure. NEP89 quenched the two films, and PET-MAD relaxed them, and then, with every mass set to 25 u, melted the middle of the stack at 5000 K, held it at 3200 K for 4.5 ps, cooled it to 1400 K in 9 ps and then to 100 K, and relaxed it. r²SCAN at 500 eV (PAW, Γ point, dipole correction) then relaxed it for up to 12 steps, towards 0.12 eV/Å. Atoms tagged 0 stayed where the potentials put them, and those tagged 2 moved as one body. The undoped stacks' and crystalline oxides' values were calculated beforehand in the DFT code, with the same PAW files. A threshold shift is the vacuum step of a blank, which is the same stack with a layer of HfO₂, less this stack's.", "check_against_measurements": "This method missed its check: for six elements, differences between mean shifts were 0.32 V off, where 0.25 was allowed and predicting no change gives 0.44. That supports a large change's direction, and not its size. The other quantities are unchecked. No measured shift was compared for Nb. No measured shift was compared for Th.", "limits": "There is no silicon channel, gate metal or fixed charge, and the layer was put at the interface by hand. The potentials have no explicit long-range electrostatics. PET-MAD's energies favour large dipoles more than r²SCAN's do, so it probably exaggerates differences between layers. The slab's free faces can set its gap. The melt's height is fixed by an assumed volume for each oxide, which the added thickness mostly repeats.", "note": "This is one small glass. Its step scatters from glass to glass by 0.6 to 1.2 V, depending on the layer, so only the mean of many is a prediction. A state's shares are as the DFT code divides it among the atoms, and another division would give other shares.", "zero_of_the_shifts": "The blank only adds HfO₂ to HfO₂, which should shift nothing, yet its vacuum step lies 0.26 ± 0.05 V from that of the stack with no layer, for an unknown cause. So the zero of these shifts is unsure by about that much, and those from the blank were mostly more negative than the measured ones. This layer's mean shift is negative from the blank and positive from the stack with no layer, so the calculation doesn't show which way it moves a threshold.", "threshold_shift_of_all_cells_V": {"mean": -0.131, "standard_error": 0.058, "cells": 126, "mean_from_the_stack_with_no_layer": 0.15}, "r2SCAN": {"vacuum_step_hafnia_less_silica_eV": -1.218, "slab_gap_eV": 3.194, "highest_filled_state_shares": {"O": 0.95, "Si": 0.02, "Hf": 0.01, "Th": 0.01, "Nb": 0.0}, "lowest_empty_state_shares": {"O": 0.3, "Si": 0.0, "Hf": 0.02, "Th": 0.01, "Nb": 0.67}, "threshold_shift_V": -0.078, "largest_force_left_eV_per_angstrom": 0.092, "dopants": {"Nb": {"effective_coordination_number": 4.59, "oxygen_bond_angstrom": 1.934, "share_of_its_oxygens_on_Si": 0.21, "share_of_its_oxygens_on_Hf": 0.42}, "Th": {"effective_coordination_number": 5.25, "oxygen_bond_angstrom": 2.29, "share_of_its_oxygens_on_Si": 0.42, "share_of_its_oxygens_on_Hf": 0.08}}, "Si_O_Si_bridges": 41, "oxygens_on_one_Si": 14, "O_O_bonds": 0}, "structure_from_the_learned_potentials": {"cell_angstrom": [10.5, 10.5, 30.0], "elements": "O O Si O O O O Si O O O Si O O O Si O Si Si O O O O O O O Si O Si Si O O O Si O O Si O Si O Si O O O O Si O O Si O Si O O O O Si O O Si O O Si Si O O Si Si O Si Si O O O O Hf O O O O O O O O O Hf Hf O Hf Hf O O Hf O Hf O O O Hf O Hf Hf O O O O O O Hf Hf O O O Hf Hf O O Hf O Hf O O Hf O O O Hf O O O O Hf Hf O Hf O O O Hf O O O O Hf Hf Th O O Nb Th O Nb O Nb O O O Nb O O O Nb O O O O O O O O O Nb", "tags": "100010011000011001001011001001101010111110011001111100111000010011110011221211122212221211122112112121212221221112121211222212211112221121112121111111111111111111111111111", "positions_angstrom": [[6.292, 8.869, 10.133], [10.329, 9.98, 5.575], [3.38, 1.358, 6.278], [6.757, 5.049, 8.472], [0.6, 10.037, 10.194], [6.169, 8.656, 5.775], [4.841, 9.188, 7.957], [2.238, 7.782, 10.864], [4.732, 5.051, 12.786], [3.032, 5.545, 5.35], [8.821, 7.913, 5.651], [7.364, 7.682, 6.318], [7.902, 3.769, 6.503], [9.512, 4.897, 10.462], [3.102, 1.886, 10.433], [0.332, 0.782, 6.393], [10.494, 8.426, 7.683], [4.201, 2.002, 9.277], [10.331, 9.633, 8.772], [9.469, 2.91, 8.499], [0.034, 2.29, 10.689], [4.723, 3.605, 9.099], [5.403, 6.0, 10.436], [5.081, 0.618, 9.688], [10.488, 4.592, 6.795], [1.016, 7.548, 5.384], [10.239, 3.581, 9.783], [3.54, 8.05, 6.012], [9.413, 3.357, 6.938], [4.522, 6.304, 11.796], [1.552, 2.292, 18.503], [0.295, 0.471, 7.997], [8.557, 1.607, 15.962], [10.304, 8.426, 6.053], [3.001, 6.398, 11.223], [1.853, 0.997, 5.958], [0.365, 0.792, 11.292], [8.51, 7.332, 10.375], [3.275, 1.311, 11.962], [6.409, 3.787, 17.124], [1.794, 0.974, 17.54], [9.912, 2.078, 6.071], [6.963, 6.157, 6.015], [6.219, 3.662, 11.132], [1.048, 4.392, 9.243], [3.625, 4.202, 6.116], [1.872, 6.428, 7.515], [0.723, 7.222, 10.361], [7.727, 8.393, 9.402], [3.419, 8.725, 10.053], [5.845, 4.574, 9.784], [6.38, 9.303, 17.258], [3.558, 1.579, 7.885], [3.666, 2.724, 5.426], [6.301, 3.153, 13.804], [4.823, 9.486, 9.529], [4.116, 2.533, 12.62], [4.324, 0.111, 5.811], [2.386, 6.914, 6.032], [5.187, 4.408, 6.483], [7.48, 7.823, 7.918], [9.819, 6.461, 10.889], [4.714, 9.126, 6.356], [2.556, 3.998, 7.339], [9.773, 6.411, 12.508], [10.166, 3.975, 15.363], [5.367, 3.57, 12.576], [9.725, 0.336, 12.32], [6.7, 4.818, 6.86], [1.29, 4.928, 7.751], [0.065, 2.726, 14.464], [8.749, 9.639, 9.207], [6.436, 5.786, 24.586], [1.186, 8.54, 22.825], [3.031, 3.498, 19.4], [1.177, 5.812, 22.634], [6.512, 7.171, 20.795], [9.969, 1.934, 20.149], [8.263, 4.416, 19.076], [4.689, 8.542, 22.814], [4.688, 0.567, 22.629], [6.436, 0.536, 24.581], [2.563, 7.498, 14.837], [2.933, 5.787, 24.58], [9.938, 9.66, 23.123], [8.184, 1.823, 24.218], [6.422, 4.679, 20.888], [8.184, 7.072, 24.216], [1.164, 0.743, 20.555], [2.903, 9.873, 20.933], [4.646, 4.738, 19.058], [4.686, 1.825, 24.212], [4.684, 3.29, 22.823], [4.714, 0.889, 20.527], [7.874, 7.208, 18.655], [9.935, 8.225, 24.65], [4.677, 10.062, 18.974], [8.247, 0.705, 20.472], [6.433, 8.227, 24.637], [4.694, 6.089, 20.521], [4.685, 7.077, 24.207], [9.688, 6.812, 16.651], [6.433, 2.977, 24.647], [6.523, 1.929, 20.667], [1.181, 3.288, 22.822], [9.932, 5.783, 24.586], [8.191, 8.537, 22.825], [7.178, 3.058, 15.556], [9.931, 4.407, 23.116], [9.932, 2.975, 24.643], [4.706, 7.524, 19.068], [9.91, 4.722, 20.998], [8.168, 5.942, 20.434], [2.932, 4.408, 23.116], [10.008, 10.062, 21.03], [2.939, 8.226, 24.637], [2.98, 8.691, 19.113], [9.939, 0.534, 24.595], [10.092, 3.555, 18.903], [2.693, 7.182, 20.44], [2.933, 2.976, 24.643], [2.938, 9.659, 23.112], [8.191, 0.561, 22.638], [4.686, 5.812, 22.63], [10.184, 3.719, 16.962], [1.184, 1.823, 24.215], [2.94, 0.535, 24.579], [9.187, 9.477, 16.815], [3.293, 0.968, 16.902], [6.424, 9.911, 20.947], [6.349, 3.42, 19.108], [6.435, 4.408, 23.117], [8.182, 3.283, 22.823], [1.182, 7.074, 24.214], [4.625, 2.261, 19.007], [4.795, 9.485, 14.81], [8.183, 5.811, 22.634], [1.054, 6.048, 20.588], [1.234, 4.7, 19.139], [2.973, 4.711, 21.033], [1.181, 0.565, 22.634], [2.86, 1.981, 20.783], [6.442, 9.66, 23.112], [6.398, 8.608, 19.336], [10.174, 0.446, 14.551], [0.472, 5.424, 15.014], [8.622, 4.507, 15.006], [7.736, 0.334, 17.168], [6.515, 9.172, 13.19], [6.123, 1.113, 16.36], [1.471, 6.759, 16.226], [1.66, 10.331, 18.752], [4.653, 10.115, 16.653], [4.053, 10.437, 12.423], [0.627, 0.8, 16.525], [4.858, 7.68, 12.596], [9.304, 6.719, 14.326], [2.5, 5.6, 16.94], [1.686, 1.046, 12.252], [7.796, 1.673, 18.54], [3.042, 9.015, 13.735], [10.246, 8.209, 14.542], [8.206, 9.755, 19.03], [7.813, 10.19, 14.327], [1.96, 8.575, 12.241], [7.577, 7.329, 14.058], [9.969, 7.146, 19.969], [1.098, 7.837, 17.956], [2.004, 10.174, 14.521], [3.472, 8.776, 17.086], [9.535, 8.015, 18.028]]}, "structure_after_r2SCAN": {"cell_angstrom": [10.5, 10.5, 30.0], "elements": "O O Si O O O O Si O O O Si O O O Si O Si Si O O O O O O O Si O Si Si O O O Si O O Si O Si O Si O O O O Si O O Si O Si O O O O Si O O Si O O Si Si O O Si Si O Si Si O O O O Hf O O O O O O O O O Hf Hf O Hf Hf O O Hf O Hf O O O Hf O Hf Hf O O O O O O Hf Hf O O O Hf Hf O O Hf O Hf O O Hf O O O Hf O O O O Hf Hf O Hf O O O Hf O O O O Hf Hf Th O O Nb Th O Nb O Nb O O O Nb O O O Nb O O O O O O O O O Nb", "tags": "100010011000011001001011001001101010111110011001111100111000010011110011221211122212221211122112112121212221221112121211222212211112221121112121111111111111111111111111111", "positions_angstrom": [[6.319, 8.914, 10.093], [10.329, 9.98, 5.575], [3.38, 1.358, 6.278], [6.757, 5.049, 8.472], [0.586, 10.055, 10.196], [6.169, 8.656, 5.775], [4.841, 9.188, 7.957], [2.304, 7.83, 10.884], [4.83, 5.166, 12.797], [3.032, 5.545, 5.35], [8.821, 7.913, 5.651], [7.364, 7.682, 6.318], [7.902, 3.769, 6.503], [9.518, 4.965, 10.407], [3.05, 1.948, 10.397], [0.332, 0.782, 6.393], [10.494, 8.426, 7.683], [4.19, 2.023, 9.27], [10.331, 9.633, 8.772], [9.469, 2.91, 8.499], [-0.009, 2.332, 10.688], [4.723, 3.605, 9.099], [5.452, 6.054, 10.414], [5.081, 0.659, 9.676], [10.488, 4.592, 6.795], [1.016, 7.548, 5.384], [10.224, 3.618, 9.77], [3.54, 8.05, 6.012], [9.413, 3.357, 6.938], [4.642, 6.43, 11.805], [1.947, 2.643, 18.312], [0.295, 0.471, 7.997], [8.91, 1.922, 15.69], [10.304, 8.426, 6.053], [3.101, 6.479, 11.273], [1.853, 0.997, 5.958], [0.294, 0.822, 11.247], [8.57, 7.4, 10.356], [3.218, 1.435, 11.932], [6.781, 4.172, 16.877], [2.158, 1.349, 17.311], [9.912, 2.078, 6.071], [6.963, 6.157, 6.015], [6.207, 3.696, 11.106], [1.057, 4.39, 9.24], [3.625, 4.202, 6.116], [1.872, 6.428, 7.515], [0.804, 7.27, 10.337], [7.736, 8.423, 9.383], [3.439, 8.778, 10.041], [5.833, 4.605, 9.772], [6.749, 9.626, 17.028], [3.558, 1.579, 7.885], [3.666, 2.724, 5.426], [6.388, 3.213, 13.698], [4.842, 9.524, 9.524], [4.07, 2.658, 12.597], [4.324, 0.111, 5.811], [2.386, 6.914, 6.032], [5.187, 4.408, 6.483], [7.48, 7.823, 7.918], [9.886, 6.516, 10.844], [4.714, 9.126, 6.356], [2.556, 3.998, 7.339], [9.897, 6.482, 12.449], [10.49, 4.151, 15.119], [5.37, 3.654, 12.551], [9.64, 0.37, 12.269], [6.7, 4.818, 6.86], [1.29, 4.928, 7.751], [0.418, 2.927, 14.203], [8.744, 9.678, 9.176], [6.853, 6.271, 24.321], [1.603, 9.025, 22.56], [3.433, 3.945, 19.098], [1.594, 6.297, 22.369], [6.934, 7.608, 20.553], [10.352, 2.367, 19.914], [8.66, 4.822, 18.833], [5.106, 9.027, 22.548], [5.105, 1.052, 22.363], [6.853, 1.021, 24.316], [2.92, 7.623, 14.795], [3.35, 6.272, 24.315], [10.355, 10.145, 22.858], [8.601, 2.308, 23.953], [6.836, 5.123, 20.64], [8.602, 7.557, 23.95], [1.581, 1.198, 20.283], [3.324, 10.342, 20.672], [5.072, 5.169, 18.808], [5.103, 2.31, 23.947], [5.101, 3.775, 22.558], [5.117, 1.342, 20.256], [8.294, 7.583, 18.4], [10.352, 8.71, 24.385], [5.085, 10.488, 18.714], [8.652, 1.119, 20.171], [6.85, 8.712, 24.372], [5.107, 6.514, 20.266], [5.102, 7.562, 23.942], [10.115, 7.058, 16.469], [6.85, 3.462, 24.382], [6.943, 2.369, 20.388], [1.598, 3.772, 22.557], [10.35, 6.268, 24.321], [8.608, 9.022, 22.56], [7.446, 3.294, 15.35], [10.348, 4.892, 22.85], [10.349, 3.46, 24.378], [5.117, 7.946, 18.837], [10.32, 5.18, 20.747], [8.57, 6.357, 20.187], [3.349, 4.893, 22.85], [10.43, 10.512, 20.759], [3.356, 8.711, 24.372], [3.401, 9.106, 18.894], [10.356, 1.019, 24.329], [10.468, 3.948, 18.665], [3.115, 7.626, 20.232], [3.35, 3.461, 24.377], [3.356, 10.144, 22.846], [8.608, 1.046, 22.372], [5.104, 6.297, 22.365], [10.567, 3.971, 16.728], [1.601, 2.308, 23.949], [3.357, 1.02, 24.314], [9.712, 9.789, 16.62], [3.646, 1.345, 16.658], [6.837, 10.36, 20.678], [6.752, 3.837, 18.842], [6.852, 4.893, 22.852], [8.599, 3.768, 22.558], [1.599, 7.559, 23.949], [5.02, 2.688, 18.737], [5.137, 9.775, 14.604], [8.6, 6.296, 22.368], [1.476, 6.48, 20.316], [1.598, 5.101, 18.891], [3.375, 5.157, 20.749], [1.598, 1.05, 22.368], [3.272, 2.446, 20.522], [6.859, 10.144, 22.847], [6.813, 9.021, 19.101], [10.544, 0.652, 14.415], [0.804, 5.612, 14.817], [8.946, 4.682, 14.794], [8.136, 0.572, 16.862], [6.958, 9.258, 13.268], [6.46, 1.458, 16.171], [1.894, 6.786, 16.114], [2.019, 10.677, 18.494], [5.019, 10.504, 16.433], [4.02, 10.569, 12.291], [0.967, 1.222, 16.327], [5.042, 7.826, 12.554], [9.612, 6.911, 14.28], [2.939, 5.579, 16.752], [1.617, 1.097, 12.236], [8.183, 1.992, 18.228], [3.33, 9.16, 13.619], [10.409, 8.488, 14.26], [8.622, 10.115, 18.759], [8.039, 10.279, 14.667], [2.082, 8.625, 12.272], [7.823, 7.43, 14.108], [10.368, 7.587, 19.757], [1.563, 7.986, 17.77], [2.305, 10.284, 14.491], [3.859, 9.161, 16.884], [9.987, 8.329, 17.822]]}, "run_times": ["melt and quench of 2 cells with the learned potential PET-MAD, 64 runs (171 atoms): 2,318 to 5,538 s each on 4 vCPUs (AMD EPYC, Intel Xeon).", "r²SCAN relaxation, 128 runs (171 atoms): 137 to 704 s each on 16 vCPUs (AMD EPYC, Intel Xeon).", "HSE06 single point, 4 runs (171 atoms): 494 to 1,164 s each on 16 vCPUs (AMD EPYC, Intel Xeon)."]}